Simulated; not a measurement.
{"material": "amorphous SiO₂/largely crystalline HfO₂ with an oxide layer of 75% Be and 25% In", "family": "dipole layers between amorphous silica and largely crystalline hafnia", "design": {"dopant": "In", "codopant": "Be", "share": 75}, "added_cations_1e14_per_cm2": {"Be": 5.44, "In": 1.81}, "method": "Learned potentials made this structure. NEP89 quenched the two films, and PET-MAD relaxed them, and then, with every mass set to 25 u, melted the middle of the stack at 5000 K, held it at 3200 K for 4.5 ps, cooled it to 1400 K in 9 ps and then to 100 K, and relaxed it. r²SCAN at 500 eV (PAW, Γ point, dipole correction) then relaxed it for up to 12 steps, towards 0.12 eV/Å. Atoms tagged 0 stayed where the potentials put them, and those tagged 2 moved as one body. The undoped stacks' and crystalline oxides' values were calculated beforehand in the DFT code, with the same PAW files. A threshold shift is the vacuum step of a blank, which is the same stack with a layer of HfO₂, less this stack's.", "check_against_measurements": "This method missed its check: for six elements, differences between mean shifts were 0.32 V off, where 0.25 was allowed and predicting no change gives 0.44. That supports a large change's direction, and not its size. The other quantities are unchecked. No measured shift was compared for Be. No measured shift was compared for In.", "limits": "There is no silicon channel, gate metal or fixed charge, and the layer was put at the interface by hand. The potentials have no explicit long-range electrostatics. PET-MAD's energies favour large dipoles more than r²SCAN's do, so it probably exaggerates differences between layers. The slab's free faces can set its gap. The melt's height is fixed by an assumed volume for each oxide, which the added thickness mostly repeats.", "note": "This is one small glass. Its step scatters from glass to glass by 0.6 to 1.2 V, depending on the layer, so only the mean of many is a prediction. A state's shares are as the DFT code divides it among the atoms, and another division would give other shares.", "zero_of_the_shifts": "The blank only adds HfO₂ to HfO₂, which should shift nothing, yet its vacuum step lies 0.26 ± 0.05 V from that of the stack with no layer, for an unknown cause. So the zero of these shifts is unsure by about that much, and those from the blank were mostly more negative than the measured ones.", "threshold_shift_of_all_cells_V": {"mean": 0.143, "standard_error": 0.076, "cells": 128, "mean_from_the_stack_with_no_layer": 0.407}, "r2SCAN": {"vacuum_step_hafnia_less_silica_eV": -1.427, "slab_gap_eV": 3.127, "highest_filled_state_shares": {"O": 0.95, "Si": 0.0, "Hf": 0.05, "In": 0.0, "Be": 0.0}, "lowest_empty_state_shares": {"O": 0.54, "Si": 0.05, "Hf": 0.01, "In": 0.38, "Be": 0.02}, "threshold_shift_V": -0.43, "largest_force_left_eV_per_angstrom": 0.113, "dopants": {"Be": {"effective_coordination_number": 3.08, "oxygen_bond_angstrom": 1.589, "share_of_its_oxygens_on_Si": 0.6, "share_of_its_oxygens_on_Hf": 0.47}, "In": {"effective_coordination_number": 4.87, "oxygen_bond_angstrom": 2.146, "share_of_its_oxygens_on_Si": 0.78, "share_of_its_oxygens_on_Hf": 0.22}}, "Si_O_Si_bridges": 38, "oxygens_on_one_Si": 20, "O_O_bonds": 0}, "structure_from_the_learned_potentials": {"cell_angstrom": [10.5, 10.5, 28.0], "elements": "O O Si O Si O O O O O Si Si O O O O O O O Si O O Si O O O O O Si O O O O Si O Si O Si O O Si O O O Si O O O Si O Si Si Si Si Si O O O O O O O O O Si Si Si Si O Si O Si Hf O O O Hf Hf O O O O O O Hf Hf O O O O O O O O O O O O O O O Hf Hf O O Hf Hf O O Hf Hf O O O Hf O O Hf Hf Hf O Hf O O O O O Hf O O Hf Hf O Hf O O O O Hf Hf O O Hf Hf O In O O Be O O O O Be In Be Be O O Be Be", "tags": "00010011011110000011101100110101000001010110010010111111110011111000000011221221212122212111122122222211211112222122112211212112221121111212111211111111111111111", "positions_angstrom": [[3.497, 2.172, 6.309], [4.709, 10.22, 8.636], [0.591, 2.062, 8.671], [7.467, 2.572, 9.372], [2.102, 1.363, 6.319], [1.678, 7.81, 5.211], [0.799, 2.14, 10.275], [6.256, 7.005, 12.762], [9.574, 1.588, 8.327], [8.58, 0.315, 10.468], [6.968, 4.032, 9.81], [9.45, 5.427, 11.399], [5.75, 4.0, 10.819], [1.025, 2.388, 5.654], [9.637, 4.157, 6.402], [4.038, 8.484, 5.863], [7.383, 0.137, 8.278], [5.687, 0.768, 6.469], [4.932, 7.916, 10.635], [8.177, 10.457, 13.514], [10.198, 6.266, 10.269], [10.448, 8.305, 8.944], [4.518, 1.018, 9.606], [8.249, 4.647, 10.665], [1.365, 6.654, 7.592], [8.922, 6.267, 8.023], [8.208, 7.981, 10.198], [2.341, 7.81, 9.867], [2.509, 8.99, 5.969], [8.859, 6.33, 12.654], [2.26, 10.498, 5.444], [3.097, 1.044, 10.405], [4.19, 7.248, 8.24], [8.236, 1.189, 9.146], [9.948, 6.637, 5.676], [6.011, 10.142, 7.61], [7.526, 5.428, 5.982], [3.81, 7.103, 9.793], [5.747, 3.474, 6.384], [1.608, 6.342, 13.958], [4.978, 2.168, 6.924], [8.184, 9.089, 12.541], [0.225, 4.71, 12.153], [4.911, 2.234, 8.567], [9.001, 5.64, 6.531], [5.206, 9.528, 12.652], [5.216, 6.1, 6.344], [1.629, 1.094, 7.868], [2.1, 2.04, 11.236], [0.963, 3.523, 8.031], [2.749, 7.561, 14.246], [9.314, 7.223, 9.287], [1.156, 6.449, 18.138], [0.345, 1.689, 13.883], [5.018, 7.987, 12.237], [3.597, 5.66, 10.521], [3.77, 7.294, 15.45], [1.571, 1.497, 12.724], [6.573, 4.87, 8.437], [2.074, 9.091, 7.522], [7.006, 0.94, 12.962], [5.574, 0.938, 10.83], [9.591, 0.732, 13.488], [8.138, 7.87, 18.781], [5.532, 0.622, 12.406], [6.244, 4.941, 6.83], [4.938, 7.596, 6.872], [1.471, 7.997, 8.517], [6.199, 8.6, 7.144], [1.042, 6.544, 5.993], [1.518, 5.007, 5.709], [0.704, 3.779, 6.429], [9.893, 8.912, 18.71], [4.436, 2.766, 18.382], [6.361, 6.534, 20.974], [9.861, 4.011, 20.784], [6.307, 3.795, 18.665], [8.11, 5.419, 21.266], [8.106, 9.298, 22.72], [6.417, 7.26, 17.122], [6.361, 4.01, 20.782], [7.928, 5.1, 19.123], [2.86, 6.534, 20.975], [10.192, 6.805, 17.513], [4.61, 5.42, 21.266], [1.109, 0.171, 21.252], [8.114, 6.859, 22.786], [6.857, 1.976, 18.201], [9.86, 1.291, 20.966], [9.874, 9.967, 17.064], [1.412, 7.941, 18.745], [6.134, 2.083, 15.767], [4.684, 5.229, 18.946], [4.608, 9.299, 22.723], [4.61, 6.858, 22.789], [1.695, 2.68, 17.992], [6.357, 9.262, 20.77], [4.608, 4.045, 22.735], [9.86, 6.536, 20.964], [4.608, 1.603, 22.78], [9.86, 9.265, 20.768], [6.361, 8.009, 22.356], [4.568, 6.288, 16.952], [3.582, 2.059, 15.692], [2.86, 9.26, 20.769], [4.921, 3.256, 14.664], [8.168, 6.21, 17.521], [8.264, 10.374, 19.054], [8.742, 5.475, 15.606], [1.109, 5.419, 21.264], [9.86, 8.007, 22.351], [1.111, 4.045, 22.736], [1.11, 1.603, 22.782], [10.484, 3.174, 14.286], [2.86, 8.008, 22.357], [2.859, 1.286, 20.964], [1.101, 5.245, 19.21], [4.869, 1.22, 17.138], [9.86, 2.752, 22.364], [6.36, 2.752, 22.362], [2.457, 5.841, 17.364], [8.168, 0.788, 17.205], [8.109, 4.045, 22.738], [3.61, 7.402, 12.824], [2.858, 4.01, 20.781], [4.67, 10.436, 19.076], [6.778, 4.72, 16.903], [4.608, 0.17, 21.25], [1.105, 6.858, 22.786], [6.36, 1.286, 20.968], [3.119, 0.352, 14.644], [2.841, 4.061, 18.631], [8.11, 1.603, 22.784], [2.931, 9.384, 18.659], [4.413, 4.72, 12.941], [4.34, 7.958, 18.363], [1.058, 10.463, 19.057], [1.108, 9.298, 22.722], [0.836, 1.109, 17.218], [8.11, 0.173, 21.251], [2.214, 9.065, 14.279], [6.369, 10.064, 17.134], [6.246, 8.777, 18.649], [2.86, 2.752, 22.36], [1.127, 0.994, 15.157], [2.286, 5.349, 12.173], [2.894, 3.431, 11.424], [7.73, 10.116, 15.057], [7.382, 4.722, 15.448], [4.817, 10.15, 15.3], [4.406, 1.459, 13.254], [9.603, 2.065, 17.023], [6.565, 4.544, 14.19], [4.37, 4.302, 11.303], [10.188, 5.2, 14.198], [8.382, 9.388, 10.879], [6.274, 9.919, 15.565], [4.323, 4.585, 15.972], [2.823, 0.025, 17.008], [7.824, 7.499, 12.525], [5.811, 5.43, 13.182]]}, "structure_after_r2SCAN": {"cell_angstrom": [10.5, 10.5, 28.0], "elements": "O O Si O Si O O O O O Si Si O O O O O O O Si O O Si O O O O O Si O O O O Si O Si O Si O O Si O O O Si O O O Si O Si Si Si Si Si O O O O O O O O O Si Si Si Si O Si O Si Hf O O O Hf Hf O O O O O O Hf Hf O O O O O O O O O O O O O O O Hf Hf O O Hf Hf O O Hf Hf O O O Hf O O Hf Hf Hf O Hf O O O O O Hf O O Hf Hf O Hf O O O O Hf Hf O O Hf Hf O In O O Be O O O O Be In Be Be O O Be Be", "tags": "00010011011110000011101100110101000001010110010010111111110011111000000011221221212122212111122122222211211112222122112211212112221121111212111211111111111111111", "positions_angstrom": [[3.497, 2.172, 6.309], [4.709, 10.22, 8.636], [0.591, 2.062, 8.671], [7.45, 2.558, 9.358], [2.102, 1.363, 6.319], [1.678, 7.81, 5.211], [0.834, 2.131, 10.264], [6.353, 6.985, 12.564], [9.574, 1.588, 8.327], [8.626, 0.295, 10.436], [7.028, 4.04, 9.795], [9.574, 5.35, 11.328], [5.877, 4.084, 10.881], [1.025, 2.388, 5.654], [9.637, 4.157, 6.402], [4.038, 8.484, 5.863], [7.383, 0.137, 8.278], [5.687, 0.768, 6.469], [4.986, 7.969, 10.525], [8.334, 10.47, 13.409], [10.321, 6.201, 10.198], [10.448, 8.305, 8.944], [4.55, 1.011, 9.598], [8.38, 4.599, 10.558], [1.365, 6.654, 7.592], [8.922, 6.267, 8.023], [8.302, 7.872, 10.335], [2.343, 7.808, 9.868], [2.509, 8.99, 5.969], [8.976, 6.277, 12.546], [2.26, 10.498, 5.444], [3.131, 0.977, 10.375], [4.19, 7.248, 8.24], [8.236, 1.189, 9.146], [9.948, 6.637, 5.676], [6.011, 10.142, 7.61], [7.526, 5.428, 5.982], [3.825, 7.126, 9.78], [5.747, 3.474, 6.384], [1.786, 6.277, 13.911], [4.978, 2.168, 6.924], [8.34, 9.091, 12.476], [0.343, 4.637, 12.082], [4.911, 2.234, 8.567], [9.001, 5.64, 6.531], [5.332, 9.532, 12.561], [5.216, 6.1, 6.344], [1.629, 1.094, 7.868], [2.176, 2.026, 11.166], [0.963, 3.523, 8.031], [2.976, 7.456, 14.166], [9.377, 7.166, 9.298], [1.389, 6.471, 17.952], [0.515, 1.672, 13.815], [5.128, 7.999, 12.122], [3.679, 5.663, 10.467], [4.191, 7.086, 15.157], [1.703, 1.48, 12.648], [6.573, 4.87, 8.437], [2.074, 9.091, 7.522], [7.138, 0.935, 12.881], [5.64, 0.974, 10.785], [9.727, 0.78, 13.38], [8.384, 7.836, 18.664], [5.65, 0.634, 12.358], [6.244, 4.941, 6.83], [4.938, 7.596, 6.872], [1.471, 7.997, 8.517], [6.199, 8.6, 7.144], [1.042, 6.544, 5.993], [1.518, 5.007, 5.709], [0.704, 3.779, 6.429], [10.133, 8.877, 18.535], [4.7, 2.729, 18.312], [6.609, 6.516, 20.774], [10.109, 3.993, 20.584], [6.53, 3.79, 18.505], [8.359, 5.4, 21.066], [8.354, 9.28, 22.52], [6.711, 7.385, 16.915], [6.609, 3.991, 20.582], [8.175, 5.065, 18.902], [3.108, 6.515, 20.776], [10.414, 6.81, 17.331], [4.858, 5.401, 21.066], [1.357, 0.153, 21.052], [8.362, 6.841, 22.586], [7.152, 2.021, 18.0], [10.108, 1.272, 20.766], [10.096, 9.946, 16.906], [1.61, 7.942, 18.621], [6.232, 2.197, 15.633], [4.932, 5.259, 18.794], [4.856, 9.28, 22.524], [4.858, 6.84, 22.589], [1.968, 2.675, 17.793], [6.606, 9.244, 20.571], [4.857, 4.027, 22.535], [10.109, 6.518, 20.764], [4.856, 1.585, 22.581], [10.109, 9.247, 20.569], [6.609, 7.99, 22.157], [4.91, 6.293, 16.824], [3.696, 1.986, 15.606], [3.108, 9.241, 20.57], [4.924, 3.305, 14.639], [8.384, 6.238, 17.36], [8.454, 10.329, 18.868], [8.86, 5.415, 15.475], [1.357, 5.401, 21.065], [10.109, 7.988, 22.151], [1.359, 4.027, 22.537], [1.358, 1.584, 22.583], [10.721, 3.163, 14.259], [3.108, 7.99, 22.157], [3.107, 1.268, 20.765], [1.398, 5.23, 18.976], [5.071, 1.22, 17.022], [10.108, 2.734, 22.164], [6.608, 2.733, 22.162], [2.7, 6.027, 17.129], [8.426, 0.777, 17.035], [8.357, 4.027, 22.539], [3.692, 7.44, 12.665], [3.106, 3.991, 20.581], [4.895, 10.415, 18.895], [6.786, 4.898, 16.748], [4.856, 0.152, 21.05], [1.353, 6.84, 22.586], [6.608, 1.268, 20.768], [3.301, 0.265, 14.577], [3.138, 4.106, 18.238], [8.358, 1.585, 22.585], [3.173, 9.33, 18.487], [4.412, 4.733, 12.893], [4.607, 7.946, 18.153], [1.3, 10.448, 18.879], [1.357, 9.279, 22.523], [1.077, 1.101, 17.095], [8.358, 0.154, 21.051], [2.424, 8.935, 14.378], [6.583, 10.129, 16.993], [6.528, 8.813, 18.479], [3.108, 2.734, 22.16], [1.288, 0.905, 15.038], [2.374, 5.309, 12.094], [2.994, 3.406, 11.292], [7.935, 10.141, 14.962], [7.447, 4.789, 15.31], [5.044, 10.125, 15.157], [4.526, 1.468, 13.194], [9.856, 2.056, 16.908], [6.553, 4.619, 14.123], [4.438, 4.304, 11.239], [10.342, 5.173, 14.119], [8.497, 9.381, 10.882], [6.482, 9.885, 15.459], [4.279, 4.409, 16.194], [3.043, -0.036, 16.847], [7.974, 7.46, 12.185], [5.849, 5.448, 13.043]]}, "run_times": ["melt and quench of 2 cells with the learned potential PET-MAD, 64 runs (161 atoms): 4,097 to 6,039 s each on 4 vCPUs (AMD EPYC).", "r²SCAN relaxation, 128 runs (161 atoms): 120 to 942 s each on 16 vCPUs (AMD EPYC, Intel Xeon).", "HSE06 single point, 4 runs (161 atoms): 430 to 622 s each on 16 vCPUs (AMD EPYC)."]}